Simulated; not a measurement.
{"formula": "Sr5Bi3", "space_group": "P6_3/mcm", "property": "surface energy and work function", "of": {"face": "(0 0 0 1)", "terminations": ["2 Sr, with Sr3Bi3 at 1.87 Å beneath it as cut", "Sr3Bi3, with 2 Sr at 1.87 Å beneath it as cut"]}, "method": {"name": "r²SCAN+rVV10 on a slab", "program": "dft", "known_error": "In our r²SCAN tests on four faces of Fe and Ni, work functions were 0.25 to 1.0 eV too low, and Fe's mean surface energy matched measurement; other magnets' are untested."}, "notes": ["The slab was started in the crystal's magnetic order, and no other was tried at the face.", "The surface stress is rough: in our test on one face of a metal, it went from 0.8 to 1.9 N/m with the mesh and the thickness.", "The cut breaks 14.8 Sr–Bi (3.52 to 3.97 Å) and 9.9 Sr–Sr (3.74 to 4.13 Å) bonds per nm², for the two new faces together.", "The slab's two sides differ, so its energy and stress are their means, and any pair of numbers is in the order of the terminations.", "The slab is bare and stoichiometric. A learned potential (PET-OMat) chose its cut and starting positions, from which r²SCAN+rVV10 relaxed it, with its middle held. A reconstruction may have been missed, and no other thickness was tried.", "The values leave out spin–orbit coupling.", "The remaining notes are on the crystal's structure and ground state.", "r²SCAN+rVV10 can give a metal moments that are too large, or that the real one lacks, and can choose the wrong order."], "caution": "The crystal's structure or ground state is in some doubt; see the notes after the results.", "structure": {"cell": {"a": 9.672, "c": 7.479}, "sites": [["Sr", "4d", "1/3", "2/3", 0], ["Sr", "6g", 0.2518, 0, 0.25], ["Bi", "6g", 0.6097, 0, 0.25]], "relaxed_in": "r²SCAN+rVV10", "starting_structure": "a calculated one from the Materials Project", "slab": {"atoms": 32, "thickness_A": 15.0, "surface_cell": {"a": 9.67, "b": 9.67, "gamma": 120.0}}}, "values": {"mean_surface_energy_J_per_m2": 0.61, "work_function_eV": [2.66, 3.11], "mean_tensile_surface_stress_averaged_over_directions_N_per_m": 0.2, "outer_atoms_move_out_from_slab_middle_A": [{"Sr": 0.16}, {"Sr": 0.11, "Bi": -0.3}]}, "ground_state": {"method": "r²SCAN+rVV10", "program": "dft", "energy_above_hull_meV_per_atom": 0, "magnetic_order": "ferromagnetic", "kind_of_order_is_decided_in_this_method": false}, "notes_on_the_results": {"notes": ["Another cut of this face gives 0.56 J/m².", "The remaining notes are on the crystal's structure and ground state.", "The magnetic order is undecided, since a rougher run with opposed spins, which are slight within the atomic spheres, ended near or below parallel spins and wasn't followed up."]}, "run_times": {"this_property": ["The learned potential PET-OMat, first guess at the structure, which DFT may not use (16 atoms): 10 s on 4 vCPUs (AMD EPYC).", "The learned potential PET-OMat, screening and relaxations of candidate slabs, 3 runs (at most 96 atoms): from 50 s (1 face) to 4.0 min (12 faces) on 16 vCPUs, summing to 6.0 min.", "r²SCAN+rVV10 relaxation in a fixed cell, 4 runs (32 atoms, spin-polarised, cell with vacuum): from 75 s (16 k-points, 5 steps) to 3.9 min (12 k-points, 6 steps) on 16 vCPUs (AMD EPYC), summing to 9.8 min.", "r²SCAN+rVV10 relaxation in a fixed cell (32 atoms, 12 k-points, spin-polarised, cell with vacuum, 6 steps): 7 s on one H100 GPU.", "r²SCAN+rVV10 single point, 7 runs (spin-polarised): from 68 s (16 atoms, 360 k-points) to 5.8 min (32 atoms, 30 k-points, cell with vacuum) on 16 vCPUs (AMD EPYC), summing to 18 min.", "r²SCAN+rVV10 single point (16 atoms, 324 k-points, spin-polarised): 2.7 min on 4 vCPUs (Intel Xeon).", "Together these used 9.3 vCPU-hours and 7 s of an H100.", "These runs were for 5 cuts of its faces together."]}}